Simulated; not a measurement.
{"formula": "KMgPdCl6", "space_group": "C2", "property": "magnetic ordering temperature, exchange couplings and magnons", "method": {"name": "r²SCAN+rVV10 fit to collinear orders' energies, with a classical Monte Carlo", "program": "The DFT code and UppASD 6.0.2", "known_error": "On insulators in our tests, it came within a quarter of the measured ordering temperature for 8 of 17, and was mostly too high."}, "notes": ["These values belong to the calculated collinear order, which may well not be the real one, and another order would have others.", "The couplings are from the energies of collinear orders, with the relaxed crystal held. 18 runs were made, in cells of up to 36 atoms. The k-meshes have 18 to 50 points.", "The Curie–Weiss temperature is much rougher than an ordering temperature, and can have the wrong sign where couplings compete.", "With the same couplings, quantum spins S would have mean-field and Curie–Weiss temperatures (S + 1)/S times as large as these classical ones.", "The remaining notes are on the crystal's structure and ground state.", "Without a U, the gap in r²SCAN+rVV10 of a compound with moments on an open d shell can be several times too narrow.", "r²SCAN+rVV10 can choose the wrong magnetic order, or give one to a crystal that really has none."], "caution": "Some of these results are doubtful; see the notes after them.", "structure": {"cell": {"a": 6.469, "b": 10.696, "c": 6.862, "beta": 92.12}, "sites": [["K", "2a", 0, 0, 0], ["Mg", "2b", 0, 0.6702, 0.5], ["Pd", "2b", 0, 0.3288, 0.5], ["Cl", "4c", 0.1356, 0.4883, 0.6987], ["Cl", "4c", 0.1752, 0.1784, 0.6931], ["Cl", "4c", 0.1866, 0.8115, 0.7205]], "relaxed_in": "r²SCAN+rVV10", "starting_structure": "a calculated one from the Alexandria database"}, "values": {"neel_temperature_K": null}, "ground_state": {"method": "r²SCAN+rVV10", "program": "dft", "energy_above_hull_meV_per_atom": 60, "magnetic_order": "antiferromagnetic", "kind_of_order_is_decided_in_this_method": false}, "notes_on_the_results": {"notes": ["The fit is too poor for any of the figures below to be given as a value. Such a misfit comes from couplings of more than two spins, from orbitals that are filled differently in different orders, or from longer couplings than could be fitted.", "They are fitted to E = −Σ J e·e over pairs of unit vectors, so a positive J favours parallel spins. There are 6 couplings, out to 9.4 Å, which take in those of longer bonds. Of the couplings, 5 are too small to tell from none, and taken as none. The fit misses the energies by 0.14 meV per spin, where those energies span 0.62 meV per spin. The spins are Pd 1.0 μB, by the orders' net moments.", "The chief couplings in meV, each with the first atom's number of such neighbours and how their spins lie: Pd–Pd −0.18 (2 at 9.26 Å, opposed).", "All of one atom's couplings add up to: Pd +0.36 meV. In such a sum each counts as positive where it favours this order. In the model, parallel spins lie 0.36 meV per spin above this order, with the structure held.", "In the model this order is stable against every small turn, so no spiral, canting or other order lies lower.", "In a classical Monte Carlo (UppASD) it orders at 0.04 K, against 1.4 K in mean field. Its couplings of over a twentieth of the strongest join the spins only into chains. The Monte Carlo's figure then rests on what little holds the order together, and on the shape of the sample that was simulated, so it isn't given as a value. Whether and where the real crystal orders would also depend on quantum fluctuations and on the anisotropy, which is left out. The Curie–Weiss temperature is −1.4 K for these classical spins.", "Magnons, by UppASD's linear spin-wave theory without anisotropy: their band is 0.72 meV wide, and long waves travel at 1.0 km/s in the fastest direction. The long waves' speed in the slowest direction couldn't be settled. But the long waves depend too much on distant couplings for that to be given as a value.", "The remaining notes are on the crystal's structure and ground state.", "The magnetic order is undecided, since the lowest states are too close to rank with confidence.", "The gap depends on the order: in r²SCAN+rVV10 and on the same k-points, another state, with a net moment of 1.0 μB per formula unit, has a gap that is 0.06 eV narrower."]}, "run_times": {"this_property": ["r²SCAN+rVV10 single point, 18 runs (spin-polarised): from 13 s (18 atoms, 40 k-points) to 55 s (36 atoms, 30 k-points) on 16 vCPUs, summing to 8.5 min.", "UppASD, classical Heisenberg Monte Carlo temperature scan with the model's ground state and spin waves (2 spins and 2 couplings per cell, supercells of some thousands of spins): 18 s on 16 vCPUs (Intel Xeon).", "Together these used 2.4 vCPU-hours."]}}